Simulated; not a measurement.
{"formula": "SrBi4Cu3O12", "space_group": "Im-3", "property": "electric field gradients and quadrupole couplings", "method": {"name": "r²SCAN+U (U = 3 eV on Cu)", "program": "dft", "known_error": "In our tests on 74 crystals, none a known magnet or with a U, 83 quadrupole couplings lay typically 10% from the measured ones, but small ones can be far off, and in four salts with nearly degenerate d orbitals Fe's Mössbauer splittings were mostly 1.6 to 3 times too large."}, "notes": ["The gradients are for atoms at rest. Vzz is the tensor's principal value of largest size. A coupling is the size of eQVzz/h, for the isotope's tabulated quadrupole moment Q (Stone, IAEA, INDC(NDS)-0833, 2021, and for Bi arXiv:2503.19488). The gradients are calculated with harder PAW data than usual, which can change the gradients at elements other than Bi by about a tenth.", "Spin–orbit coupling is left out, which can move the gradients at and beside Bi. In our tests it moved some heavy elements' by next to nothing, and Bi's in Bi₂Se₃ by over half.", "The gradients are those of the magnetic state, whose order, uneven filling of the orbitals or slight distortion can give a site a gradient or an asymmetry that the structure's symmetry forbids. Where it makes a site's atoms differ, the largest is given. An NQR line leaves out the hyperfine field of that order, which would split it.", "The remaining notes are on the crystal's structure and ground state.", "r²SCAN+U can choose the wrong magnetic order, or give one to a crystal that really has none."], "caution": "Some of these results are doubtful; see the notes after them.", "values": {"sites": {"Sr": {"Vzz_1e21_V_per_m2": 0.0}, "Bi": {"Vzz_1e21_V_per_m2": -2.78, "asymmetry": 0.0, "Vzz_axis": "along ⟨111⟩", "isotope": "209Bi", "quadrupole_coupling_size_MHz": 28.3, "highest_NQR_line_MHz": 4.72}, "Cu": {"Vzz_1e21_V_per_m2": -6.94, "asymmetry": 0.39, "isotope": "63Cu", "quadrupole_coupling_size_MHz": 36.9, "highest_NQR_line_MHz": 18.9}, "O": {"Vzz_1e21_V_per_m2": -9.99, "asymmetry": 0.61, "isotope": "17O", "quadrupole_coupling_size_MHz": 6.19, "highest_NQR_line_MHz": 1.75}}}, "structure": {"cell": {"a": 8.111}, "sites": [["Sr", "2a", 0, 0, 0], ["Bi", "8c", 0.25, 0.25, 0.25], ["Cu", "6b", 0, 0.5, 0.5], ["O", "24g", 0, 0.1602, 0.3165]], "relaxed_in": "r²SCAN+U (U = 3 eV on Cu)", "starting_structure": "a calculated one from the Alexandria database"}, "ground_state": {"method": "r²SCAN+U", "program": "dft", "energy_above_hull_meV_per_atom": 76, "magnetic_order": "antiferromagnetic"}, "notes_on_the_results": {"notes": ["Among the atoms of Bi, Vzz lies along 4 different directions.", "By Löwdin's projections, Bi's p orbital along the axis of Vzz holds 0.56 electrons, and the two across it 0.55 each on average. These counts move charge from anions to cations, so they compare only between sites with like neighbours, and to about 0.03 electron. In our tests an imbalance of under 0.2 electron followed the gradient poorly.", "At Cu and O, a coarser mesh of k-points may change the gradient by up to a quarter, or by 0.04 × 10²¹ V/m² where it is small.", "The remaining notes are on the crystal's structure and ground state.", "The electrons with a U may settle in several states, and this is the lowest that a search found in this cell.", "The crystal comes out as a metal with its U, which suits insulators: a U favours moments, and an order of charges or orbitals that would open a gap can be missed."]}, "run_times": {"this_property": ["r²SCAN+U single point with electric field gradients, 2 runs (40 atoms, spin-polarised, 800 eV cutoff): 44 s (5×5×5 k-mesh) and 79 s (250 k-points) on 16 vCPUs (AMD EPYC).", "r²SCAN+U single point (40 atoms, 6×6×6 k-mesh, spin-polarised): 70 s on 16 vCPUs (Intel Xeon).", "Together these used 51 vCPU-minutes."]}}